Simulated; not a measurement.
{"formula": "SrCaRh2Ge2", "space_group": "P4mm", "property": "plasma frequency and Fermi velocity", "method": {"name": "r²SCAN", "program": "The DFT code and BoltzTraP2 26.3.1", "known_error": "In our tests on 28 metals, its plasma frequencies missed the measured ones by 13% in the median and were mostly too high, most of all in the magnets Fe and FeSn, at 1.7 and 2.6 times the measured."}, "notes": ["BoltzTraP2 interpolated the bands from 147 irreducible k-points. The sums over the Fermi surface are at 300 K, without spin–orbit coupling. The plasma frequency is Drude's, unscreened. All electrons are taken to have one mean free path λ, which isn't calculated. Correlations that make electrons heavier are left out."], "structure": {"cell": {"a": 4.197, "c": 7.43}, "sites": [["Sr", "1a", 0, 0, 0], ["Ca", "1b", 0.5, 0.5, 0.3627], ["Rh", "2c", 0.5, 0, 0.6612], ["Ge", "1a", 0, 0, 0.4775], ["Ge", "1b", 0.5, 0.5, 0.8415]], "relaxed_in": "r²SCAN", "starting_structure": "a calculated one from the Open Quantum Materials Database"}, "values": {"plasma_frequency_eV": 3.56, "rms_fermi_velocity_1e5_m_per_s": 4.08, "resistivity_times_mean_free_path_1e-16_ohm_m2": 16.8, "lowest_plasma_frequency_eV": 3.47, "highest_plasma_frequency_eV": 3.74, "resistivity_times_mean_free_path_along_best_axis_1e-16_ohm_m2": 15.9, "resistivity_times_mean_free_path_along_worst_axis_1e-16_ohm_m2": 17.3}, "ground_state": {"method": "r²SCAN", "program": "dft", "energy_above_hull_meV_per_atom": 26, "magnetic_order": "none"}, "notes_on_the_results": {"notes": ["The plasma frequency is 3.47 eV in the ab plane and 3.74 along c, with a root mean square of 3.56. On their own k-mesh, these sums have 0.64 states per eV and atom at the Fermi level.", "The resistivity times λ is 17.3 × 10⁻¹⁶ Ω m² in the ab plane and 15.9 along c, with a harmonic mean of 16.8."]}, "run_times": {"this_property": ["r²SCAN single point with band energies, 2 runs (6 atoms, 384 k-points): 20 s (bands at 147 k-points) and 21 s (bands at 72 k-points) on 4 vCPUs (AMD EPYC).", "r²SCAN single point with band energies (6 atoms, 384 k-points, bands at 320 k-points): 12 s on 16 vCPUs (AMD EPYC).", "BoltzTraP2, band interpolation and Boltzmann transport, 2 runs (6 atoms, 6 bands): 3 s (72 irreducible k-points) and 3 s (147 irreducible k-points) on 4 vCPUs (AMD EPYC).", "Together these used 6.3 vCPU-minutes."]}}